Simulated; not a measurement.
{"formula": "HgOsO4", "space_group": "C2/c", "property": "optical response and colour of a metal", "method": {"name": "r²SCAN+rVV10", "program": "dft", "known_error": "In our tests on 21 metals, its reflectance near 633 nm missed the measured one by 4 percentage points in the median, but by 19 to 28 in copper, TiN and AuAl₂, and in an earlier test by 38 in VN."}, "notes": ["The spectrum is that of independent particles, without local fields or spin–orbit coupling. The free electrons' damping isn't calculated, but taken as 0.1 eV. The transitions between bands are smeared by 0.1 eV, and their lifetimes, which would smooth peaks and dips, are left out.", "Local fields would change ε most for light polarised perpendicular to its chains.", "The lowest plasmon is taken as the first energy at which ε₁ rises through zero with an ε₂ under 2, or under 5 if that zero is sharp. The strongest peak of energy loss can lie far higher."], "values": {"unscreened_plasma_energy_of_free_electrons_eV": 1.19, "least_unscreened_plasma_energy_over_polarisations_eV": 0.6, "polarisation_of_plasmon_and_onset": "in the direction in which the crystal conducts best", "lowest_plasmon_eV": 2.48, "interband_onset_eV": null, "width_of_clear_window_above_plasmon_eV": 0.37, "reflectance_percent": {"450 nm": 13, "550 nm": 32, "633 nm": 38, "650 nm": 38}, "permittivity_at_633_nm": {"ε1": 1.9, "ε2": 0.86}, "dip_in_reflectance": {"wavelength_nm": 460, "reflectance_percent": 13}, "interband_ε2": {"0.5 eV": 25, "0.75 eV": 17, "1 eV": 11, "1.25 eV": 4.0, "1.5 eV": 1.8, "2 eV": 0.81, "3 eV": 1.2, "5 eV": 2.7}, "colour_CIELAB": {"L*": 62, "a*": 2, "b*": 32, "C*": 32}, "sunlight_absorbed_by_an_opaque_piece_percent": 69, "daylight_through_a_10_nm_film_percent": 82, "width_of_hyperbolic_range_eV": 1.31, "absorption_of_a_small_sphere_in_water_um2_per_um3": {"400 to 700 nm": 18, "700 to 1350 nm": 3.8}, "mean_interband_ε2_from_800_to_2500_nm": 11}, "structure": {"cell": {"a": 9.038, "b": 10.595, "c": 5.407, "beta": 120.97}, "sites": [["Hg", "4e", 0, 0.0092, 0.25], ["Os", "4e", 0, 0.6381, 0.25], ["O", "8f", 0.0985, 0.2665, 0.048], ["O", "8f", 0.1541, 0.4536, 0.7428]], "relaxed_in": "r²SCAN+rVV10", "starting_structure": "a calculated one from the Alexandria database"}, "ground_state": {"method": "r²SCAN+rVV10", "program": "dft", "energy_above_hull_meV_per_atom": 97, "magnetic_order": "none"}, "notes_on_the_results": {"notes": ["A reflectance is a flat surface's at normal incidence, and the colour is that of its mirror reflection in daylight. They and ε are means over polarisations. The film is free-standing, and the sunlight is AM1.5G. The sphere is far smaller than the wavelength, and a value for a range is a mean over photon energy. The dip is the lowest clear local minimum from 390 to 750 nm, and its place is only rough.", "The crystal is so anisotropic that the film is calculated from the whole tensor of ε, and not from its mean. The film's value is the daylight that passes through flat grains which are much wider than the wavelength, averaged over all their orientations, for unpolarised light that falls face on. A single crystal 10 nm thick would pass 67 to 89%, depending on its orientation. A film whose grains are far smaller than its thickness would pass 81%, by Bruggeman's effective medium. We haven't tested either model of the grains against a measured film, and grains of a size between them can give a value outside both.", "The free electrons' plasma energy is 1.19 eV (1.8 along c, 0.7 perpendicular to the bc plane and 0.6 along b). The plasmon is given for light polarised in the direction in which the crystal conducts best. That polarisation's ε₁ first rises through zero at 0.45 eV, but with an ε₂ of 65 that is too damped to count as a plasmon. The lowest zero that is sharp, or has little loss, is the plasmon at 2.48 eV.", "Up to 8 eV, the mean ε₂ of the transitions between bands has local peaks of 2.3 at 3.4 eV, 9.9 at 4.2 eV, 3.7 at 5.3 eV and 5.0 at 7.4 eV. For light polarised in the direction in which the crystal conducts best, the ε₂ of the transitions between bands is already over 1 at 0.3 eV, the lowest energy that is looked at, so no onset is given. But it falls under 1 higher up. Counting only energies below 5 eV, it stays there longest from 1.95 eV, and that stretch ends at 2.85 eV. It stays under 1 from the plasmon up to 2.85 eV, which is a clear window of 0.37 eV.", "At 633 nm, by axis, ε is −4.3 + 1.0i along c, 4.9 + 0.96i perpendicular to the bc plane and 5.0 + 0.59i along b. Depending on the polarisation, the reflectance runs from 15 to 83%, a contrast of 68 points.", "Between 0.5 and 5 eV, a small sphere of it in water absorbs with its most prominent peak at 2.03 eV, where its cross-section for each volume is 84 μm² per μm³ and ε is −3.5 + 0.87i for the polarisation that absorbs most. The sphere's plasmon needs ε₁ near −3.5 and a small ε₂.", "From 1.07 eV to 2.38 eV the crystal is hyperbolic: ε₁ is negative for one polarisation and positive for another, and in both larger in size than ε₂. The loss matters least at 1.96 eV, where ε is −4.2 + 1.0i along c and 5.0 + 0.59i along b. Its lower end is set by the negative ε₁, and just beyond it ε is −26 + 26i along c. Its upper end is set by the negative ε₁, and just beyond it ε is −0.60 + 0.63i along c."]}, "run_times": {"this_property": ["r²SCAN+rVV10 single point with independent-particle optics (12 atoms, 288 k-points, 136 bands, k·p interpolation between the k-points): 28 s on 16 vCPUs (AMD EPYC)."]}}